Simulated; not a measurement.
{"formula": "AgPuSnCl6", "space_group": "P-31c", "property": "relaxed structure and formation energy", "method": {"name": "r²SCAN+U (U = 1 eV on Pu)", "program": "dft", "known_error": "On 18 oxides and halides of Np and Pu in our tests, each left out of the fit of its elements' energies, it missed measured formation enthalpies by 0.04 eV per atom on average, but, partly against estimated enthalpies, it put some halides 0.05 to 0.27 too low."}, "notes": ["A learned potential took the relaxation's first steps, and DFT finished it. No distortion of lower symmetry was looked for, except any that an order of spins or orbitals brings, so the crystal may be unstable against one.", "The values with spin–orbit coupling rest on a further run, with no atom moved and the spins started along c. All the others leave it out.", "The hull is built from a list of measured and predicted phases of these elements, in the same method. Most of those were relaxed by a learned potential and then loosely by DFT, which in a few left the potential's cell as it was.", "The energies of the metals with a U, and of O₂, F₂ and Cl₂, each have a shift that is fitted to measured formation enthalpies.", "The density takes Pu's mass number as 244.", "Through its 6 Cl, Ag shares edges with 3 Pu, and corners with 6 Sn. Through its 6 Cl, Pu shares edges with 3 Ag, and corners with 6 Sn. Through its 6 Cl, Sn shares corners with 6 Ag and 6 Pu.", "The formation energy is relative to fcc Ag, Pu's fitted energy, grey Sn and Cl₂'s fitted energy.", "Our list of phases has no other structure of this formula, so none was compared.", "The moments on plutonium are the spins alone, without the orbital moment, which opposes the spin and is usually as large or larger. The real moments on plutonium, and their order, may be quite different, or they may vanish. With five 5f electrons plutonium's real moment is about 1 μB at most, and with six it is zero, so a larger spin here doesn't mean a larger real moment.", "Plutonium has no stable isotope, so this crystal is radioactive.", "The formation energy isn't corrected for spin–orbit coupling.", "In our tests on NpO₂ and PuO₂, the gap in r²SCAN+U was 0.9 to 1.4 eV too narrow (against the measured gaps in McCleskey et al., J. Appl. Phys. 113, 013515, 2013).", "r²SCAN+U can choose the wrong magnetic order, or give one to a crystal that really has none."], "caution": "Some of these results are doubtful; see the notes after them.", "values": {"formation_energy_eV_per_atom": -1.568, "energy_above_hull_meV_per_atom": 41, "band_gap_eV": 1.81, "gap_is_direct": true, "least_direct_gap_eV": 1.81, "density_g_per_cm3": 4.37, "volume_Å3_per_atom": 28.84, "magnetic_order": "ferromagnetic", "kind_of_order_is_decided_in_this_method": false, "net_moment_μB_per_formula_unit": 5.0, "band_gap_with_spin_orbit_eV": 1.81, "dimensions_of_bonding": 3, "is_polar": false, "nearest_neighbours_Å": {"Pu–Cl": 2.74, "Ag–Cl": 2.75, "Sn–Cl": 2.85}, "neighbours": {"Ag": "6 Cl at 2.75 Å [AgCl₆ octahedron]", "Pu": "6 Cl at 2.74 Å [PuCl₆ octahedron]", "Sn": "6 Cl at 2.85 Å [SnCl₆ octahedron]", "Cl": "1 Pu at 2.74 Å, 1 Ag at 2.75 Å and 1 Sn at 2.85 Å"}, "shortest_distances_of_other_pairs_Å": {"Ag–Pu": 3.97}, "lowest_mixture_of_other_formulas": [{"formula": "PuCl3", "space_group": "P6_3/m", "share_of_atoms": 0.444, "formation_energy_eV_per_atom": -2.461, "structure_is_from": "the Materials Project"}, {"formula": "SnCl2", "space_group": "Pnma", "share_of_atoms": 0.333, "formation_energy_eV_per_atom": -1.127, "structure_is_from": "the Materials Project"}, {"formula": "AgCl", "space_group": "Fm-3m", "share_of_atoms": 0.222, "formation_energy_eV_per_atom": -0.63, "structure_is_from": "the Materials Project"}], "energy_above_that_mixture_meV_per_atom": 41}, "structure": {"cell": {"a": 6.873, "c": 12.689}, "sites": [["Ag", "2c", "1/3", "2/3", 0.25], ["Pu", "2d", "2/3", "1/3", 0.25], ["Sn", "2b", 0, 0, 0], ["Cl", "12i", 0.0011, 0.3422, 0.6272]], "relaxed_in": "r²SCAN+U (U = 1 eV on Pu)", "before_relaxation": {"source": "a calculated one from the Alexandria database", "space_group": "P-31c", "cell": {"a": 6.879, "c": 12.898}, "sites": [["Ag", "2c", "1/3", "2/3", 0.25], ["Pu", "2d", "2/3", "1/3", 0.25], ["Sn", "2b", 0, 0, 0], ["Cl", "12i", 0.0062, 0.3455, 0.6274]]}}, "notes_on_the_results": {"notes": ["The lowest orders that were compared lie within 1 meV per magnetic atom of each other, so in this method the crystal would order only below about 10 K, if at all, unless other pairs of spins couple more strongly.", "The magnetic order is undecided, since the lowest states are too close to rank with confidence.", "The gap depends on the order: in r²SCAN+U and on the same k-points, another state, with opposed spins and no net moment, has a gap that is 0.12 eV wider.", "An order of the f orbitals strains the crystal by up to 0.5%, which is averaged out in the structure that is given. Before that averaging, Pu has 6 Cl (2 at 2.73, 2 at 2.74 and 2 at 2.76 Å).", "Occupations of the f shells' natural orbitals, out of 1 for each spin, with U = 1 eV on Pu: Pu, majority 1.00, 0.99 × 4, 0.07 × 2 and minority 0.04 × 2, 0.03, 0.01 × 3, 0.00. These 5f orbitals are found without spin–orbit coupling, which would mix them, so the real states are combinations of them.", "The electrons with a U may settle in several states, and this is the lowest that a search found in this cell. The orbitals with a U have less symmetry than the starting structure, and the atoms were free to follow.", "The band gap is direct, at a point near k = (0.3, 0.3, 0.42). Both edges of the gap belong to the majority spin. The conduction bands are as low at M, to within 0.01 eV. Here k is in the reciprocal axes of the conventional cell."]}, "run_times": {"relaxation_and_ground_state": ["The learned potential PET-OMat, first guess at the structure, which DFT may not use (18 atoms): 9 s on 4 vCPUs (AMD EPYC).", "r²SCAN+U single point, 13 runs (18 atoms, spin-polarised): from 55 s (12 k-points, light settings) to 8.3 min (32 k-points) on 4 vCPUs (Intel Xeon), summing to 31 min.", "r²SCAN+U single point, 10 runs (spin-polarised): from 17 s (36 atoms, 9 k-points, light settings) to 4.8 min (18 atoms, 32 k-points) on 16 vCPUs, summing to 11 min.", "r²SCAN+U search for the lowest filling of the orbitals, 3 runs (18 atoms, spin-polarised, light settings): from 75 s (9 k-points) to 9.9 min (12 k-points) on 4 vCPUs (Intel Xeon), summing to 16 min.", "r²SCAN+U single point, with its SCF unconverged (18 atoms, 32 k-points, spin-polarised): 14 min on 4 vCPUs (Intel Xeon).", "r²SCAN+U relaxation, 5 runs (18 atoms, spin-polarised): from 2.3 min (16 k-points, 4 steps) to 6.7 min (75 k-points, 2 steps) on 16 vCPUs (Intel Xeon), summing to 24 min.", "r²SCAN+U single point with band energies, 4 runs (18 atoms, spin-polarised): from 32 s (75 k-points, bands at 10 k-points) to 2.1 min (75 k-points, bands at 57 k-points) on 16 vCPUs, summing to 5.1 min.", "r²SCAN+U+SOC single point with band energies (18 atoms, 18 k-points, bands at 15 k-points): 7.2 min on 16 vCPUs (Intel Xeon).", "Together these used 17 vCPU-hours."]}}